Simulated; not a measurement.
{"formula": "NaIBr", "space_group": "C2/m", "property": "spin–orbit splittings at the band edges", "method": {"name": "r²SCAN with spin–orbit coupling", "program": "dft", "known_error": "In our tests on 11 semiconductors with no atom heavier than tellurium, r²SCAN's split-off energies were typically 5% under the measured ones (in Carrier and Wei, arXiv:cond-mat/0403409), while its gaps are usually too narrow, and its spin splittings have had only one test against measurement (Sakano et al., arXiv:1205.3005)."}, "notes": ["The bands, and so the gap, were made self-consistent with spin–orbit coupling, with no atom moved.", "The crystal has an inversion, which with time reversal keeps every level twofold, so no band's spins are split.", "Coordinates of k are in the reciprocal axes of the conventional cell.", "The remaining notes are on the crystal's structure and ground state.", "The gap of a halide in r²SCAN+rVV10 is typically 25 to 35% too narrow, by our tests."], "structure": {"cell": {"a": 22.593, "b": 4.17, "c": 4.219, "beta": 96.37}, "sites": [["Na", "4i", 0.1773, 0, 0.2005], ["I", "4i", 0.4439, 0, 0.0959], ["Br", "4i", 0.3109, 0, 0.2974]], "relaxed_in": "r²SCAN+rVV10", "starting_structure": "a calculated one from the Alexandria database"}, "values": {"r²SCAN_gap_without_the_coupling_eV": 1.54, "r²SCAN_gap_with_the_coupling_eV": 1.47, "valence_top_at": "near k = (0.77, 0, −0.17)", "conduction_bottom_at": "zone-boundary point k = (0, 0, 0.5)", "valence_spin_splitting_meV": 0, "valence_spin_splitting_coefficient_α_eV_Å": 0, "conduction_spin_splitting_meV": 0, "conduction_spin_splitting_coefficient_α_eV_Å": 0}, "ground_state": {"method": "r²SCAN+rVV10", "program": "dft", "energy_above_hull_meV_per_atom": 71, "magnetic_order": "none"}, "notes_on_the_results": {"notes": ["Without the coupling, neither edge is a threefold level that lies clear of the other bands, so no split-off energy is given."]}, "run_times": {"this_property": ["r²SCAN single point, 2 runs (6 atoms): 4 s (49 k-points) and 8 s (200 k-points) on 4 vCPUs (Intel Xeon).", "r²SCAN single point with band energies, 2 runs (6 atoms, 49 k-points): 7 s (bands at 28 k-points) and 14 s (bands at 99 k-points) on 4 vCPUs (Intel Xeon).", "r²SCAN+SOC single point with band energies (6 atoms, 49 k-points, with a search for the band edges over many further k-points): 52 s on 16 vCPUs (Intel Xeon).", "Together these used 16 vCPU-minutes."]}}